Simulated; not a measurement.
{"formula": "HfTiPd4Al2", "space_group": "P-6m2", "property": "optical response and colour of a metal", "method": {"name": "r²SCAN", "program": "dft", "known_error": "In our tests on 21 metals, its reflectance near 633 nm missed the measured one by 4 percentage points in the median, but by 19 to 28 in copper, TiN and AuAl₂, and in an earlier test by 38 in VN."}, "notes": ["The spectrum is that of independent particles, without local fields or spin–orbit coupling. The free electrons' damping isn't calculated, but taken as 0.1 eV. The transitions between bands are smeared by 0.1 eV, and their lifetimes, which would smooth peaks and dips, are left out.", "A reflectance is a flat surface's at normal incidence, and the colour is that of its mirror reflection in daylight. They and ε are means over polarisations. The film is free-standing and has that mean ε, and the sunlight is AM1.5G. The sphere is far smaller than the wavelength, and a value for a range is a mean over photon energy. The dip is the lowest clear local minimum from 390 to 750 nm, and its place is only rough.", "The lowest plasmon is taken as the first energy at which ε₁ rises through zero with an ε₂ under 2, or under 5 if that zero is sharp. The strongest peak of energy loss can lie far higher. Over 8 eV ε₁ often grazes zero, so the plasmon can be many eV wide, and another zero could have counted. Its energy hasn't been tested against measurement."], "values": {"unscreened_plasma_energy_of_free_electrons_eV": 4.1, "least_unscreened_plasma_energy_over_polarisations_eV": 3.1, "polarisation_of_plasmon_and_onset": "across c", "lowest_plasmon_eV": 13.59, "interband_onset_eV": null, "reflectance_percent": {"450 nm": 45, "550 nm": 49, "633 nm": 54, "650 nm": 53}, "permittivity_at_633_nm": {"ε1": 3.4, "ε2": 19}, "dip_in_reflectance": {"wavelength_nm": 480, "reflectance_percent": 42}, "interband_ε2": {"0.5 eV": 23, "0.75 eV": 28, "1 eV": 21, "1.25 eV": 16, "1.5 eV": 22, "2 eV": 19, "3 eV": 13, "5 eV": 6.5}, "colour_CIELAB": {"L*": 76, "a*": 4, "b*": 5, "C*": 6}, "sunlight_absorbed_by_an_opaque_piece_percent": 48, "daylight_through_a_10_nm_film_percent": 27, "width_of_hyperbolic_range_eV": 0.0, "absorption_of_a_small_sphere_in_water_um2_per_um3": {"400 to 700 nm": 15, "700 to 1350 nm": 5.8}, "mean_interband_ε2_from_800_to_2500_nm": 22}, "structure": {"cell": {"a": 4.236, "c": 8.393}, "sites": [["Hf", "1a", 0, 0, 0], ["Ti", "1d", "1/3", "2/3", 0.5], ["Pd", "2g", 0, 0, 0.3394], ["Pd", "2h", "1/3", "2/3", 0.1669], ["Al", "2i", "2/3", "1/3", 0.2641]], "relaxed_in": "r²SCAN", "starting_structure": "a calculated one from the Open Quantum Materials Database"}, "ground_state": {"method": "r²SCAN", "program": "dft", "energy_above_hull_meV_per_atom": 36, "magnetic_order": "none"}, "notes_on_the_results": {"notes": ["The free electrons' plasma energy is 4.10 eV (4.5 across c and 3.1 along c). The plasmon is given for light polarised across c, where the crystal conducts best. That polarisation's ε₁ first rises through zero at 1.20 eV, but with an ε₂ of 15 that is too damped to count as a plasmon. The lowest zero that is sharp, or has little loss, is the plasmon at 13.59 eV.", "Up to 8 eV, the mean ε₂ of the transitions between bands has local peaks of 23 at 1.5 eV and 7.8 at 6.0 eV. For light polarised across c, the ε₂ of the transitions between bands is already over 1 at 0.3 eV, the lowest energy that is looked at, so no onset is given. A clear window, in which it stays under 1 just above the plasmon, is looked for only where the plasmon lies under 5 eV.", "At 633 nm, by axis, ε is −2.7 + 19i across c and 16 + 21i along c. Depending on the polarisation, it reflects 56% across c and 49% along c, a contrast of 6 points by the unrounded values.", "The absorption of a small sphere of it in water has no strong, clear peak between 0.5 and 5 eV, but rises to 77 μm² per μm³ by 5 eV. The sphere's plasmon needs ε₁ near −3.5 and a small ε₂.", "From 0.59 eV to 1.19 eV, ε₁ is negative for one polarisation and positive for another, and that is the widest of several such stretches. But to count as hyperbolic it has to be larger in size than ε₂ in both, and no such range is 0.05 eV wide. Within that stretch it comes nearest at 0.94 eV, where ε is −18 + 28i across c and 14 + 22i along c."]}, "run_times": {"this_property": ["r²SCAN single point with independent-particle optics (8 atoms, 600 k-points, 129 bands, k·p interpolation between the k-points): 93 s on 4 vCPUs (AMD EPYC)."]}}